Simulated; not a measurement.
{"material": "AlN with La on 33.3% of the cation sites, as a (0001) film at -1% biaxial strain", "wanted": "its permittivity, stiffness and piezoelectric constants", "series": ["AlN with 16 X on cation sites, in a cell of 48 formula units, as a film at -1% strain: the element X changes", "AlN with n La on cation sites, in a cell of 48 formula units, as a film at -1% strain: the number n changes", "AlN with 16 La on cation sites, in a cell of 48 formula units, as a film: the strain changes"], "method": "Plane-wave PAW DFT in our DFT code, at 0 K, in a neutral periodic cell of 48 formula units, Al32La16N48, with a smooth cutoff centred at 570 eV (510 in HSE06). Structures were searched with the learned potential PET-MAD, and relaxed on the forces of r²SCAN+rVV10. The cations are in one fixed quasi-random arrangement. The film is a bulk cell with no surfaces, whose plane is held at this strain from the same composition's stress-free wurtzite phase (positive is tensile). Its height is free. Values in r²SCAN, PBEsol and LDA are each relaxed again in that functional, on its own lattice. Gaps are between the last filled and the first empty level on four k-points that include Γ, after a search for lower electronic states, and HSE06's are on the r²SCAN+rVV10 structures. Optical permittivities and Born charges are by perturbation theory, on k-points that our DFT code refines. The ions' harmonic response, the stiffness and the Berry phases are by finite differences on the k-point (¼, ¼, ¼).", "definitions": "Permittivities are relative and at fixed strain, stiffnesses are at fixed field, and piezoelectric constants are the proper ones. All are those of one domain, with no part from moving walls, hopping defects or a change of phase. Axis 3 is c, from a cation to the anion that it bonds along c, and the tensors are averaged about it. d33f = e33/C33 and e31f = e31 − e33·C13/C33 are a clamped film's, kt² = e33²/(e33² + ε₀·ε33·C33), and the sound speed is the longitudinal one at open circuit. Stiffnesses are the slopes of the stress in the strained state, and C13 is that of σ3. The effective polar frequency is that at which one vibration with all the Born charges' strength would give the ions' part of the permittivity. The shifts are means along axis 3, for a field or a strain along it, and linearity is tested only there. Coordinations are Hoppe's effective ones.", "known_errors": ["Mean errors of r²SCAN+rVV10 against measurements at room temperature, with marks that were set beforehand: undoped wurtzites' stiffness, 5% on 15 values (mark 10%); undoped wurtzites' piezoelectric constants, 17% on 6 values (mark 20%); undoped wurtzites' static permittivity, 8% on 5 values (mark 15%); AlScN's stiffness, 5% on 14 values (mark 10%) and 8% on 6 changes with doping (mark 50%); AlScN's piezoelectric constants e, 10% on 11 values (mark 20%) and 22% on 2 changes with doping (mark 50%); AlScN's piezoelectric constants d, 13% on 7 values (mark 30%); d33 in wurtzite alloys other than AlScN, 57% on 4 values (mark 30%), which misses; their gain in d33, 37% on 6 changes with doping (mark 50%); AlN alloys' coupling, 36% on 7 values (mark 30%) and 65% on 2 changes with doping (mark 50%), which misses; AlN alloys' sound speed, 6% on 5 values (mark 7%) and 20% on 3 changes with doping (mark 50%); AlN alloys' static permittivity, 19% on 8 values (mark 20%); wurtzites' optical permittivity, 12% on 11 values (mark 10%) and 37% on 5 changes with doping (mark 50%), which misses.", "For AlN and its alloys alone, the sizes were off by these amounts: static permittivity −35 to +15% (9 values); constants e −13 to +24% (14 values); constants d −22 to +28% (9 values); coupling −4 to +94% (7 values); stiffness −16 to +14% (19 values); optical permittivity −6 to −3% (3 values).", "Most alloys' measured values are films' or resonators', and laboratories differ by up to about half, so that error may not all be the method's. Strained films, GaN's piezoelectric constants and hosts other than AlN, GaN and ZnO weren't checked against measurements.", "Against denser k-meshes, in three alloys, the semilocal permittivities, stiffnesses and e33 moved by 0.2% at most, and the shears' e by under 2%.", "In 8 polar cells VASP, along our DFT code's patterns of shifts, differed on average by 12.6% in the ions' part of ε33, 1.2% in e33 and 0.3% in C33.", "In 12 nitride alloys, the standard deviation between two or three quasi-random arrangements was 0 to 8% in e33, 1 to 12% in d33f and 0 to 5% in ε33."], "phases": {"wurtzite": {"static_permittivity_33": {"r²SCAN+rVV10": 17.6, "r²SCAN": 17.78, "PBEsol": 18.52, "LDA": 18.26}, "static_permittivity_11": {"r²SCAN+rVV10": 15.83, "r²SCAN": 15.8, "PBEsol": 16.82, "LDA": 16.71}, "optical_permittivity_33": {"r²SCAN+rVV10": 6.04, "r²SCAN": 5.99, "PBEsol": 6.69, "LDA": 6.65}, "optical_permittivity_11": {"r²SCAN+rVV10": 6.04, "r²SCAN": 5.98, "PBEsol": 6.71, "LDA": 6.69}, "e33_C_per_m2": {"r²SCAN+rVV10": 0.99, "r²SCAN": 0.91, "PBEsol": 1.11, "LDA": 1.18}, "e31_C_per_m2": {"r²SCAN+rVV10": -0.83, "r²SCAN": -0.81, "PBEsol": -0.89, "LDA": -0.92}, "e15_C_per_m2": {"r²SCAN+rVV10": -0.86, "r²SCAN": -0.83, "PBEsol": -0.89, "LDA": -0.92}, "d33f_pm_per_V": {"r²SCAN+rVV10": 4.06, "r²SCAN": 3.83, "PBEsol": 4.76, "LDA": 4.8}, "e31f_C_per_m2": {"r²SCAN+rVV10": -1.25, "r²SCAN": -1.2, "PBEsol": -1.37, "LDA": -1.43}, "thickness_coupling_kt2_percent": {"r²SCAN+rVV10": 2.5, "r²SCAN": 2.2, "PBEsol": 3.1, "LDA": 3.4}, "C33_GPa": {"r²SCAN+rVV10": 244, "r²SCAN": 238, "PBEsol": 233, "LDA": 246}, "C11_GPa": {"r²SCAN+rVV10": 210, "r²SCAN": 209, "PBEsol": 196, "LDA": 206}, "C12_GPa": {"r²SCAN+rVV10": 122, "r²SCAN": 118, "PBEsol": 114, "LDA": 121}, "C13_GPa": {"r²SCAN+rVV10": 103, "r²SCAN": 101, "PBEsol": 101, "LDA": 106}, "C44_GPa": {"r²SCAN+rVV10": 42, "r²SCAN": 42, "PBEsol": 38, "LDA": 40}, "sound_speed_along_c_km_per_s": {"r²SCAN+rVV10": 7.12, "r²SCAN": 7.06, "PBEsol": 6.97, "LDA": 7.09}, "gap_eV": {"r²SCAN+rVV10": 2.19, "r²SCAN": 2.21, "PBEsol": 1.76, "LDA": 1.79, "HSE06": 2.95}, "lattice_constants_A": {"r²SCAN+rVV10": [3.344, 5.447], "r²SCAN": [3.352, 5.457], "PBEsol": [3.343, 5.436], "LDA": [3.314, 5.396]}, "what_explains_them_in_r²SCAN+rVV10": {"c_over_a": 1.629, "mean_u": 0.3793, "least_and_most_buckling_of_a_column_A": [0.22, 0.93], "volume_per_cation_site_A3": 26.37, "density_g_per_cm3": 4.931, "by_element": {"Al": {"coordination": 3.9, "bond_A": 1.924, "bader_charge_e": 2.47, "born_charge_11_33_e": [2.64, 2.76], "shift_against_N_pm_per_MV_per_cm": 0.41, "shift_against_N_pm_per_percent_of_strain": 0.42}, "La": {"coordination": 4.0, "bond_A": 2.366, "bader_charge_e": 1.79, "born_charge_11_33_e": [3.87, 3.94], "shift_against_N_pm_per_MV_per_cm": 0.69, "shift_against_N_pm_per_percent_of_strain": 1.75}, "N": {"coordination": 3.0, "bond_A": 1.948, "bader_charge_e": -2.24, "born_charge_11_33_e": [-3.05, -3.15]}}, "mean_stress_in_the_plane_GPa": -2.4, "effective_polar_frequency_11_33_per_cm": [411, 391], "ions'_part_of_the_permittivity_33": {"linear": 11.56, "between fields of ±1 MV/cm": 11.55}, "with_the_ions_clamped": {"e33_C_per_m2": -0.77, "C33_GPa": 344}, "ions'_part_of_e33_C_per_m2": {"linear": 1.76, "between strains of ±0.5%": 1.76}}}}, "changes": {"from": "AlN with La on 33.3% of the cation sites, as a (0001) film at 0% biaxial strain", "the wurtzite phase's static permittivity along c": {"r²SCAN+rVV10": -0.19, "r²SCAN": -0.24, "PBEsol": -0.19, "LDA": -0.14, "methods_agree_on_the_sign": "yes"}, "the wurtzite phase's e33, in C/m²": {"r²SCAN+rVV10": -0.16, "r²SCAN": -0.17, "PBEsol": -0.19, "LDA": -0.18, "methods_agree_on_the_sign": "yes"}, "the wurtzite phase's d33 with its plane clamped, in pm/V": {"r²SCAN+rVV10": -0.75, "r²SCAN": -0.78, "PBEsol": -1.0, "LDA": -0.94, "methods_agree_on_the_sign": "yes"}, "the wurtzite phase's thickness coupling kt², in %": {"r²SCAN+rVV10": -0.9, "r²SCAN": -0.8, "PBEsol": -1.2, "LDA": -1.2, "methods_agree_on_the_sign": "yes"}, "the wurtzite phase's C33, in GPa": {"r²SCAN+rVV10": 5, "r²SCAN": 4, "PBEsol": 8, "LDA": 8, "methods_agree_on_the_sign": "yes"}}, "r²SCAN+rVV10_structure_of_the_wurtzite_phase": {"cell_A": [[10.031, 0.0, 0.0], [0.0, 11.583, 0.0], [0.0, 0.0, 10.894]], "fractional_positions": {"Al": "0.9959 0.0254 0.9869; 0.1660 0.2424 0.9951; 0.9960 0.1520 0.2322; 0.9953 0.0207 0.4994; 0.1386 0.2630 0.5002; 0.9871 0.1715 0.7421; 0.1535 0.4113 0.7521; 0.9935 0.6810 0.2833; 0.1603 0.9362 0.2711; 0.9863 0.5021 0.5251; 0.9823 0.6690 0.7526; 0.1515 0.9202 0.7570; 0.3268 0.1694 0.2646; 0.5121 0.4052 0.2543; 0.5283 0.2511 0.4559; 0.3285 0.4917 0.0100; 0.4948 0.7398 0.9925; 0.5265 0.9221 0.2615; 0.5282 0.7504 0.5069; 0.5163 0.9013 0.7359; 0.8201 0.2443 0.9633; 0.6836 0.1496 0.2632; 0.6917 0.9920 0.4933; 0.8366 0.2486 0.5086; 0.6725 0.1527 0.7146; 0.8304 0.4137 0.7304; 0.6422 0.4980 0.9829; 0.8512 0.9225 0.2658; 0.6883 0.5061 0.5117; 0.8332 0.7523 0.5158; 0.6749 0.6686 0.7378; 0.8443 0.9247 0.7351", "La": "0.1498 0.4028 0.2491; 0.9724 0.4817 0.9890; 0.1172 0.7656 0.0192; 0.1615 0.7721 0.5086; 0.3384 0.9853 0.0136; 0.5150 0.2634 0.0301; 0.3643 0.0187 0.4904; 0.3224 0.1615 0.7378; 0.5262 0.3900 0.7461; 0.3488 0.6747 0.2396; 0.3427 0.4785 0.4973; 0.3428 0.6711 0.7654; 0.6660 0.0077 0.9944; 0.8209 0.3977 0.2688; 0.7940 0.7666 0.9944; 0.6805 0.6636 0.2552", "N": "0.0035 0.9979 0.1803; 0.1632 0.2107 0.1700; 0.9882 0.1786 0.4242; 0.1253 0.4201 0.4590; 0.0017 0.0128 0.6790; 0.1260 0.2616 0.6766; 0.9950 0.1829 0.9243; 0.1821 0.4003 0.9417; 0.9771 0.5399 0.2020; 0.1499 0.7726 0.2542; 0.9728 0.6557 0.4581; 0.1498 0.9637 0.4361; 0.9943 0.5020 0.7092; 0.1329 0.7607 0.7327; 0.9619 0.6610 0.9203; 0.1420 0.9490 0.9254; 0.3480 0.0028 0.2447; 0.5128 0.2336 0.2523; 0.3140 0.2257 0.4295; 0.5620 0.4150 0.4209; 0.3322 0.9539 0.7030; 0.5191 0.2127 0.6292; 0.3274 0.1734 0.9490; 0.4797 0.4345 0.9441; 0.3545 0.4649 0.1890; 0.5242 0.7932 0.1539; 0.3672 0.6810 0.4606; 0.5495 0.8979 0.4311; 0.3133 0.4763 0.7043; 0.5353 0.7541 0.6747; 0.3272 0.6587 0.9968; 0.5137 0.8782 0.9050; 0.6867 0.9969 0.2200; 0.8262 0.2157 0.1530; 0.6937 0.1586 0.4362; 0.8371 0.4121 0.4865; 0.6765 0.9922 0.6748; 0.8289 0.2450 0.6821; 0.6645 0.1768 0.8868; 0.7775 0.3987 0.9068; 0.6454 0.4751 0.1550; 0.8628 0.7725 0.2093; 0.6829 0.6645 0.4656; 0.8534 0.9166 0.4487; 0.6909 0.5160 0.6805; 0.8337 0.7588 0.6950; 0.6274 0.6465 0.9137; 0.8588 0.9437 0.9086"}}, "run_times": ["one phase's search with PET-MAD, and its r²SCAN+rVV10 relaxations in our DFT code (96 atoms): 301 s on 4 vCPUs (AMD EPYC).", "one phase's search with PET-MAD, and its r²SCAN+rVV10 relaxations in our DFT code (96 atoms): 223 s on 8 vCPUs (AMD EPYC).", "one phase's r²SCAN+rVV10 relaxations in our DFT code as a clamped film, with starts and steps from PET-MAD (96 atoms): 204 s on 8 vCPUs (Intel Xeon).", "r²SCAN+rVV10 relaxations and responses to fields and strains, for 1 phase, in our DFT code (96 atoms): 1,724 s on 16 vCPUs (Intel Xeon).", "the phases relaxed again in r²SCAN, in our DFT code, with steps from PET-MAD (96 atoms): 148 s on 8 vCPUs (AMD EPYC).", "r²SCAN relaxations and responses to fields and strains, for 1 phase, in our DFT code (96 atoms): 535 s on 16 vCPUs (AMD EPYC).", "the phases relaxed again in PBEsol, in our DFT code, with steps from PET-MAD (96 atoms): 489 s on 8 vCPUs (Intel Xeon).", "PBEsol relaxations and responses to fields and strains, for 1 phase, in our DFT code (96 atoms): 1,436 s on 16 vCPUs (Intel Xeon).", "the phases relaxed again in LDA, in our DFT code, with steps from PET-MAD (96 atoms): 82 s on 8 vCPUs (AMD EPYC).", "LDA relaxations and responses to fields and strains, for 1 phase, in our DFT code (96 atoms): 409 s on 16 vCPUs (AMD EPYC).", "HSE06 single points in our DFT code, with a search for lower electronic states (96 atoms): 302 s on 16 vCPUs (AMD EPYC 9755)."]}